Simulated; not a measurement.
{"formula": "Cs2KF4", "space_group": "I4/mmm", "property": "relaxed structure and formation energy", "method": {"name": "r²SCAN", "program": "dft", "known_error": "On oxides and halides in our tests, it missed measured formation enthalpies by 0.07 eV per atom and volumes by 1% on average. Its competing phases and elements may have used any of our builds. Put on one zero, their energies agreed within 0.13 meV per atom in nine of ten, but about one magnetic run in fifty ended in another state."}, "notes": ["A learned potential took the relaxation's first steps, and DFT finished it. No distortion of lower symmetry was looked for, except any that an order of spins or orbitals brings, so the crystal may be unstable against one.", "The hull is built from a list of measured and predicted phases of these elements, in the same method. Most of those were relaxed by a learned potential and then loosely by DFT, which in a few left the potential's cell as it was.", "The states at the Fermi level are averaged over about 0.1 eV.", "A label such as F1 counts that element's sites, in the structure's order.", "The formation energy is relative to bcc Cs, bcc K and F₂ molecules.", "Our list of phases has no other structure of this formula, so none was compared.", "r²SCAN can give a metal moments that are too large, or that the real one lacks, and can choose the wrong order."], "caution": "Some of these results are doubtful; see the notes after them.", "structure": {"cell": {"a": 4.847, "c": 14.769}, "sites": [["Cs", "4e", 0, 0, 0.3632], ["K", "2a", 0, 0, 0], ["F", "4c", 0, 0.5, 0], ["F", "4e", 0, 0, 0.1727]], "relaxed_in": "r²SCAN", "before_relaxation": {"source": "a calculated one from the Alexandria database", "space_group": "I4/mmm", "cell": {"a": 4.958, "c": 14.944}, "sites": [["Cs", "4e", 0, 0, 0.3618], ["K", "2a", 0, 0, 0], ["F", "4c", 0, 0.5, 0], ["F", "4e", 0, 0, 0.175]]}}, "values": {"formation_energy_eV_per_atom": -2.419, "energy_above_hull_meV_per_atom": 112, "cohesive_energy_eV_per_atom": 3.24, "band_gap_eV": 0.0, "states_at_fermi_level_per_eV_per_atom": 1.17, "unenhanced_sommerfeld_coefficient_mJ_per_K2_per_mol_of_atoms": 2.77, "density_g_per_cm3": 3.65, "volume_Å3_per_atom": 24.78, "magnetic_order": "ferromagnetic", "kind_of_order_is_decided_in_this_method": false, "net_moment_μB_per_formula_unit": 1.0, "dimensions_of_bonding": 3, "is_polar": false, "nearest_neighbours_Å": {"K–F": 2.42, "Cs–F": 2.81}, "neighbours": {"Cs": "9 F (1 at 2.81, 4 at 3.16 and 4 at 3.47 Å)", "K": "6 F (4 at 2.42 and 2 at 2.55 Å) [KF₆ octahedron]", "F1": "2 K at 2.42 Å (180° apart) and 4 Cs at 3.16 Å", "F2": "1 K at 2.55 Å and 5 Cs (1 at 2.81 and 4 at 3.47 Å)"}, "shortest_distances_of_other_pairs_Å": {"Cs–K": 3.98}, "lowest_mixture_of_other_formulas": [{"formula": "CsF2", "space_group": "I4/mmm", "share_of_atoms": 0.429, "formation_energy_eV_per_atom": -2.049, "structure_is_from": "Alexandria"}, {"formula": "CsF", "space_group": "Fm-3m", "share_of_atoms": 0.286, "formation_energy_eV_per_atom": -2.856, "structure_is_from": "the Materials Project"}, {"formula": "KF", "space_group": "Fm-3m", "share_of_atoms": 0.286, "formation_energy_eV_per_atom": -2.929, "structure_is_from": "the Materials Project"}], "energy_above_that_mixture_meV_per_atom": 112}, "notes_on_the_results": {"notes": ["The magnetic order is undecided, since the lowest states are too close to rank with confidence.", "The crystal's carriers and moments are those of holes in its anions' p bands. A functional without exact exchange spreads such holes too far, and so can a hybrid on the same symmetric structure. A real crystal would probably trap them, on single anions or in bonds between two, and not be a magnetic metal."]}, "run_times": {"relaxation_and_ground_state": ["The learned potential PET-MAD, first guess at the structure, which DFT may not use (7 atoms): 12 s on 4 vCPUs (AMD EPYC).", "r²SCAN single point, 13 runs: from 7 s (7 atoms, 147 k-points, light settings) to 20 s (7 atoms, 512 k-points, spin-polarised) on 4 vCPUs (Intel Xeon), summing to 2.9 min.", "r²SCAN single point, 7 runs (spin-polarised): from 12 s (14 atoms, 128 k-points, light settings) to 35 s (28 atoms, 64 k-points, light settings) on 16 vCPUs (Intel Xeon), summing to 2.4 min.", "r²SCAN relaxation (7 atoms, 243 k-points, spin-polarised, 4 steps): 12 s on 16 vCPUs (Intel Xeon).", "r²SCAN single point with band energies (7 atoms, 512 k-points, bands at 128 k-points, spin-polarised): 17 s on 16 vCPUs (Intel Xeon).", "r²SCAN single point with band energies (7 atoms, 512 k-points, bands at 10 k-points, spin-polarised): 26 s on 4 vCPUs (Intel Xeon).", "Together these used 60 vCPU-minutes."]}}